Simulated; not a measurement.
{"material": "amorphous SiO₂/largely crystalline HfO₂ with an oxide layer of 75% Nb and 25% Ba", "family": "dipole layers between amorphous silica and largely crystalline hafnia", "design": {"dopant": "Nb", "codopant": "Ba", "share": 25}, "added_cations_1e14_per_cm2": {"Ba": 1.81, "Nb": 5.44}, "method": "Learned potentials made this structure. NEP89 quenched the two films, and PET-MAD relaxed them, and then, with every mass set to 25 u, melted the middle of the stack at 5000 K, held it at 3200 K for 4.5 ps, cooled it to 1400 K in 9 ps and then to 100 K, and relaxed it. r²SCAN at 500 eV (PAW, Γ point, dipole correction) then relaxed it for up to 12 steps, towards 0.12 eV/Å. Atoms tagged 0 stayed where the potentials put them, and those tagged 2 moved as one body. The undoped stacks' and crystalline oxides' values were calculated beforehand in the DFT code, with the same PAW files. A threshold shift is the vacuum step of a blank, which is the same stack with a layer of HfO₂, less this stack's.", "check_against_measurements": "This method missed its check: for six elements, differences between mean shifts were 0.32 V off, where 0.25 was allowed and predicting no change gives 0.44. That supports a large change's direction, and not its size. The other quantities are unchecked. No measured shift was compared for Ba. No measured shift was compared for Nb.", "limits": "There is no silicon channel, gate metal or fixed charge, and the layer was put at the interface by hand. The potentials have no explicit long-range electrostatics. PET-MAD's energies favour large dipoles more than r²SCAN's do, so it probably exaggerates differences between layers. The slab's free faces can set its gap. The melt's height is fixed by an assumed volume for each oxide, which the added thickness mostly repeats.", "note": "This is one small glass. Its step scatters from glass to glass by 0.6 to 1.2 V, depending on the layer, so only the mean of many is a prediction. A state's shares are as the DFT code divides it among the atoms, and another division would give other shares.", "zero_of_the_shifts": "The blank only adds HfO₂ to HfO₂, which should shift nothing, yet its vacuum step lies 0.26 ± 0.05 V from that of the stack with no layer, for an unknown cause. So the zero of these shifts is unsure by about that much, and those from the blank were mostly more negative than the measured ones.", "threshold_shift_of_all_cells_V": {"mean": -0.672, "standard_error": 0.066, "cells": 127, "mean_from_the_stack_with_no_layer": -0.406}, "r2SCAN": {"vacuum_step_hafnia_less_silica_eV": 0.069, "slab_gap_eV": 3.855, "highest_filled_state_shares": {"O": 0.95, "Si": 0.0, "Hf": 0.04, "Nb": 0.0, "Ba": 0.0}, "lowest_empty_state_shares": {"O": 0.32, "Si": 0.0, "Hf": 0.05, "Nb": 0.62, "Ba": 0.01}, "threshold_shift_V": -1.037, "largest_force_left_eV_per_angstrom": 0.08, "dopants": {"Ba": {"effective_coordination_number": 5.99, "oxygen_bond_angstrom": 2.694, "share_of_its_oxygens_on_Si": 0.31, "share_of_its_oxygens_on_Hf": 0.31}, "Nb": {"effective_coordination_number": 4.16, "oxygen_bond_angstrom": 1.896, "share_of_its_oxygens_on_Si": 0.07, "share_of_its_oxygens_on_Hf": 0.67}}, "Si_O_Si_bridges": 47, "oxygens_on_one_Si": 2, "O_O_bonds": 0}, "structure_from_the_learned_potentials": {"cell_angstrom": [10.5, 10.5, 30.0], "elements": "O O O Si O O Si O O Si Si Si O O Si Si O Si O Si O Si Si Si O O Si O Si O O O Si Si O O Si O O Si O O Si O O O O O O O O O O Si O Si Si O O Si O O O O O O O O Si O O O O Hf Hf O O O O O O O O Hf Hf O O Hf O O O Hf O O O O Hf Hf O O O O Hf O Hf O O O Hf O Hf Hf O O O O O Hf Hf Hf O O O Hf Hf O O Hf O Hf O O O Hf O Hf O O O O Hf O Hf O O Nb Nb O O O O O O O Ba Nb O O O O Nb O O O Nb Nb Ba O O", "tags": "0110111100111100010000100000110111010111101111010000110011100111100010102121122122212112121111111122221112222122121112211221221112222211211222111111111111111111111111111", "positions_angstrom": [[9.99, 1.163, 5.419], [6.589, 1.498, 10.743], [4.113, 8.726, 12.915], [6.334, 0.602, 7.209], [10.09, 8.322, 9.393], [7.364, 5.387, 12.502], [8.156, 4.118, 13.162], [0.373, 9.28, 11.537], [8.33, 4.993, 7.912], [7.31, 4.896, 9.176], [10.43, 1.728, 9.305], [4.097, 8.609, 9.752], [8.239, 9.765, 10.799], [0.28, 2.852, 10.4], [10.016, 8.405, 7.8], [2.273, 7.023, 7.029], [2.165, 5.665, 6.131], [7.408, 6.659, 11.53], [5.89, 4.426, 8.496], [10.462, 2.546, 6.209], [2.137, 4.033, 8.201], [7.879, 7.685, 5.986], [3.671, 4.462, 11.968], [8.198, 4.75, 6.295], [9.816, 9.944, 7.299], [5.176, 10.099, 6.657], [4.969, 8.501, 6.879], [7.59, 0.715, 6.191], [5.951, 2.157, 12.089], [6.968, 6.251, 10.02], [8.616, 7.689, 7.424], [4.891, 3.373, 11.854], [9.97, 4.194, 10.761], [9.485, 8.717, 10.831], [2.608, 6.528, 8.554], [8.413, 4.169, 10.186], [9.007, 10.452, 5.974], [2.359, 3.936, 12.73], [3.185, 4.816, 10.469], [7.624, 0.532, 9.965], [2.61, 0.074, 11.842], [3.49, 7.952, 6.435], [4.647, 7.336, 12.188], [8.854, 7.41, 11.568], [8.896, 1.391, 9.566], [5.088, 0.889, 12.729], [8.546, 9.016, 5.222], [9.644, 4.169, 12.387], [6.987, 0.029, 8.574], [0.841, 7.789, 7.079], [8.214, 6.169, 5.452], [1.482, 3.083, 5.848], [4.114, 7.302, 10.686], [4.193, 10.192, 12.102], [6.249, 7.796, 6.141], [5.566, 3.624, 7.097], [2.067, 5.176, 9.372], [6.264, 7.584, 12.236], [0.952, 0.536, 9.655], [2.477, 4.132, 6.616], [10.492, 2.224, 7.791], [7.234, 2.772, 12.894], [4.809, 9.805, 10.627], [2.529, 9.074, 9.668], [4.284, 5.843, 12.735], [5.664, 2.043, 7.409], [4.088, 3.887, 6.468], [4.992, 8.235, 8.468], [1.614, 9.99, 10.674], [6.736, 4.058, 6.048], [0.551, 5.296, 10.101], [9.41, 3.754, 5.865], [3.728, 0.304, 22.764], [8.976, 0.084, 20.564], [2.316, 5.56, 23.249], [2.202, 1.98, 17.454], [2.533, 8.923, 21.133], [8.936, 2.062, 24.728], [8.938, 9.058, 24.729], [2.522, 5.529, 21.087], [1.201, 0.311, 22.963], [6.452, 3.812, 22.964], [0.879, 9.061, 24.775], [6.557, 5.555, 19.261], [10.232, 0.31, 24.356], [3.705, 7.735, 15.785], [7.419, 5.251, 17.261], [2.317, 9.06, 23.249], [7.502, 3.742, 19.416], [8.937, 5.562, 24.731], [3.207, 0.214, 15.325], [9.025, 3.9, 20.696], [8.327, 1.971, 21.074], [5.08, 8.964, 20.527], [8.39, 9.767, 18.729], [0.244, 0.497, 19.501], [3.884, 7.312, 20.648], [3.599, 3.635, 17.273], [8.98, 7.305, 22.771], [3.687, 9.058, 24.722], [8.98, 0.306, 22.772], [0.878, 2.061, 24.776], [1.335, 9.147, 19.467], [7.634, 7.287, 19.156], [1.18, 5.395, 19.264], [6.453, 0.313, 22.963], [3.727, 3.808, 22.765], [1.199, 3.81, 22.961], [4.98, 7.31, 24.35], [7.779, 5.609, 21.094], [7.568, 9.061, 23.256], [2.315, 2.061, 23.248], [7.756, 9.06, 21.174], [6.126, 2.061, 24.777], [5.118, 5.627, 20.807], [6.159, 0.462, 19.475], [0.285, 3.372, 19.953], [4.98, 0.309, 24.349], [10.232, 3.81, 24.355], [1.589, 1.964, 19.387], [2.625, 2.119, 21.145], [1.202, 7.31, 22.962], [6.453, 7.312, 22.965], [4.006, 3.903, 20.696], [4.98, 3.81, 24.35], [6.127, 5.56, 24.778], [3.094, 3.766, 15.352], [6.337, 9.009, 18.75], [4.634, 5.413, 16.715], [7.567, 2.062, 23.255], [3.685, 2.058, 24.719], [3.687, 5.562, 24.72], [0.88, 5.559, 24.775], [10.232, 7.31, 24.355], [2.449, 7.256, 19.143], [9.073, 7.414, 20.605], [3.729, 7.306, 22.764], [4.822, 9.648, 17.578], [10.318, 9.012, 20.918], [8.977, 3.809, 22.772], [7.567, 5.561, 23.257], [6.126, 9.063, 24.777], [4.37, 0.402, 20.756], [5.044, 7.126, 18.697], [7.55, 1.966, 17.464], [1.641, 4.508, 14.476], [6.329, 2.232, 18.647], [2.64, 3.865, 19.133], [10.254, 5.767, 20.64], [2.955, 0.298, 19.367], [1.643, 6.272, 14.345], [2.143, 5.529, 17.316], [8.139, 4.474, 14.712], [4.74, 1.929, 17.452], [1.502, 8.867, 14.747], [9.03, 8.503, 17.289], [5.173, 2.264, 20.756], [5.123, 4.013, 18.785], [9.35, 6.811, 16.107], [10.104, 4.878, 18.018], [3.568, 6.826, 17.306], [10.332, 7.779, 18.708], [1.963, 9.437, 17.462], [0.086, 4.05, 15.38], [3.351, 0.235, 17.09], [9.115, 5.025, 16.474], [6.317, 6.637, 15.197], [7.18, 8.441, 16.85], [9.85, 9.509, 16.114]]}, "structure_after_r2SCAN": {"cell_angstrom": [10.5, 10.5, 30.0], "elements": "O O O Si O O Si O O Si Si Si O O Si Si O Si O Si O Si Si Si O O Si O Si O O O Si Si O O Si O O Si O O Si O O O O O O O O O O Si O Si Si O O Si O O O O O O O O Si O O O O Hf Hf O O O O O O O O Hf Hf O O Hf O O O Hf O O O O Hf Hf O O O O Hf O Hf O O O Hf O Hf Hf O O O O O Hf Hf Hf O O O Hf Hf O O Hf O Hf O O O Hf O Hf O O O O Hf O Hf O O Nb Nb O O O O O O O Ba Nb O O O O Nb O O O Nb Nb Ba O O", "tags": "0110111100111100010000100000110111010111101111010000110011100111100010102121122122212112121111111122221112222122121112211221221112222211211222111111111111111111111111111", "positions_angstrom": [[9.99, 1.163, 5.419], [6.697, 1.48, 10.748], [4.196, 8.707, 12.9], [6.334, 0.602, 7.209], [10.104, 8.298, 9.384], [7.507, 5.361, 12.603], [8.318, 4.048, 13.19], [0.405, 9.3, 11.501], [8.33, 4.993, 7.912], [7.31, 4.896, 9.176], [10.5, 1.683, 9.294], [4.154, 8.591, 9.79], [8.235, 9.679, 10.79], [0.33, 2.838, 10.347], [10.016, 8.405, 7.8], [2.273, 7.023, 7.029], [2.165, 5.665, 6.131], [7.501, 6.607, 11.595], [5.89, 4.426, 8.496], [10.462, 2.546, 6.209], [2.137, 4.033, 8.201], [7.879, 7.685, 5.986], [3.783, 4.425, 11.951], [8.198, 4.75, 6.295], [9.816, 9.944, 7.299], [5.176, 10.099, 6.657], [4.969, 8.501, 6.879], [7.59, 0.715, 6.191], [6.047, 2.156, 12.078], [7.014, 6.213, 10.086], [8.616, 7.689, 7.424], [5.031, 3.384, 11.728], [9.989, 4.161, 10.705], [9.527, 8.689, 10.836], [2.608, 6.528, 8.554], [8.423, 4.119, 10.143], [9.007, 10.452, 5.974], [2.602, 3.787, 12.822], [3.162, 4.807, 10.501], [7.674, 0.475, 9.966], [2.681, 0.066, 11.847], [3.49, 7.952, 6.435], [4.761, 7.304, 12.216], [8.947, 7.364, 11.585], [8.997, 1.258, 9.573], [5.152, 0.907, 12.709], [8.546, 9.016, 5.222], [9.722, 4.101, 12.313], [6.987, 0.029, 8.574], [0.841, 7.789, 7.079], [8.214, 6.169, 5.452], [1.482, 3.083, 5.848], [4.247, 7.278, 10.701], [4.265, 10.189, 12.112], [6.249, 7.796, 6.141], [5.566, 3.624, 7.097], [2.074, 5.173, 9.379], [6.372, 7.549, 12.292], [1.082, 0.536, 9.62], [2.477, 4.132, 6.616], [10.492, 2.224, 7.791], [7.308, 2.762, 12.916], [4.873, 9.801, 10.631], [2.58, 9.021, 9.719], [4.385, 5.8, 12.705], [5.664, 2.043, 7.409], [4.088, 3.887, 6.468], [4.992, 8.235, 8.468], [1.677, 9.986, 10.686], [6.736, 4.058, 6.048], [0.547, 5.29, 10.058], [9.41, 3.754, 5.865], [4.461, -0.077, 22.846], [9.695, -0.288, 20.666], [3.048, 5.179, 23.331], [2.882, 1.6, 17.528], [3.248, 8.555, 21.205], [9.669, 1.681, 24.81], [9.671, 8.677, 24.811], [3.227, 5.146, 21.151], [1.933, -0.07, 23.045], [7.184, 3.431, 23.046], [1.611, 8.68, 24.857], [7.236, 5.19, 19.345], [10.965, -0.071, 24.438], [4.31, 7.385, 15.871], [7.973, 4.925, 17.332], [3.049, 8.679, 23.331], [8.199, 3.381, 19.477], [9.67, 5.181, 24.813], [3.862, -0.165, 15.404], [9.714, 3.529, 20.769], [9.035, 1.6, 21.146], [5.771, 8.582, 20.618], [9.038, 9.446, 18.845], [0.943, 0.132, 19.61], [4.567, 6.922, 20.725], [4.279, 3.243, 17.323], [9.712, 6.924, 22.853], [4.419, 8.677, 24.804], [9.713, -0.075, 22.854], [1.61, 1.68, 24.858], [2.023, 8.777, 19.559], [8.299, 6.934, 19.248], [1.845, 4.974, 19.331], [7.185, -0.068, 23.045], [4.46, 3.427, 22.847], [1.932, 3.429, 23.043], [5.712, 6.929, 24.432], [8.492, 5.233, 21.166], [8.301, 8.681, 23.338], [3.047, 1.681, 23.33], [8.472, 8.688, 21.258], [6.858, 1.68, 24.859], [5.817, 5.243, 20.896], [6.793, 0.105, 19.521], [0.955, 3.025, 19.934], [5.712, -0.071, 24.431], [10.965, 3.429, 24.437], [2.285, 1.589, 19.459], [3.317, 1.744, 21.216], [1.934, 6.929, 23.044], [7.186, 6.931, 23.047], [4.707, 3.524, 20.774], [5.712, 3.429, 24.432], [6.859, 5.179, 24.86], [3.645, 3.381, 15.422], [6.999, 8.648, 18.859], [5.241, 5.054, 16.758], [8.299, 1.681, 23.337], [4.418, 1.678, 24.801], [4.419, 5.181, 24.802], [1.612, 5.178, 24.857], [10.965, 6.929, 24.436], [3.11, 6.884, 19.214], [9.763, 7.038, 20.687], [4.462, 6.925, 22.846], [5.459, 9.237, 17.669], [11.031, 8.624, 21.007], [9.71, 3.428, 22.854], [8.3, 5.18, 23.339], [6.859, 8.682, 24.858], [5.055, 0.026, 20.836], [5.694, 6.73, 18.772], [8.222, 1.613, 17.525], [2.154, 4.214, 14.683], [7.008, 1.876, 18.709], [3.346, 3.477, 19.193], [10.957, 5.4, 20.706], [3.647, -0.072, 19.432], [2.148, 5.975, 14.612], [2.752, 5.153, 17.38], [8.524, 4.333, 14.732], [5.425, 1.561, 17.476], [2.041, 8.554, 14.942], [9.668, 8.203, 17.402], [5.871, 1.892, 20.842], [5.811, 3.64, 18.842], [9.909, 6.526, 16.181], [10.684, 4.628, 18.07], [4.188, 6.455, 17.385], [10.97, 7.473, 18.773], [2.603, 9.083, 17.54], [0.528, 3.708, 15.427], [4.029, -0.143, 17.168], [9.665, 4.736, 16.547], [6.882, 6.474, 15.298], [7.811, 8.139, 16.968], [10.451, 9.258, 16.244]]}, "run_times": ["melt and quench of 2 cells with the learned potential PET-MAD, 64 runs (169 atoms): 2,236 to 5,344 s each on 4 vCPUs (AMD EPYC, Intel Xeon).", "r²SCAN relaxation, 127 runs (169 atoms): 127 to 1,087 s each on 16 vCPUs (AMD EPYC, Intel Xeon).", "HSE06 single point, 4 runs (169 atoms): 777 to 958 s each on 16 vCPUs (Intel Xeon)."]}